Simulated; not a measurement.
{"formula": "Ca3WO5Cl2", "space_group": "Pnma", "property": "Bader charges", "method": {"name": "r²SCAN, with Bader's analysis of the density", "program": "our DFT code", "known_error": "In our tests on over 100 crystals, our DFT code's and VASP's mean charges of an element differed by 0.01 e in the median, and by about 0.3 e at most, in perchlorates, where our DFT code's match a calculation with all the electrons."}, "notes": ["Sites are numbered by element in the order of the structure's list, and are given only where an element's atoms differ by 0.05 e or more.", "A Bader charge is not an oxidation state: in a salt it's usually smaller, and in an alloy it also counts how the atoms share the space.", "Our own script averages the atoms' charges, and gives any maximum of the density on a bond between two like atoms of a non-metal or metalloid to those atoms.", "The values leave out spin–orbit coupling.", "The remaining notes are on the crystal's structure and ground state.", "In a wide-gap oxide of Ti, V, Nb, Ta, Mo or W, the gap in r²SCAN is typically 0 to 15% below the measured edge of absorption, by our tests."], "structure": {"cell": {"a": 11.822, "b": 5.588, "c": 11.127}, "sites": [["Ca", "4c", 0.1394, 0.25, 0.1654], ["Ca", "4c", 0.1659, 0.25, 0.6686], ["Ca", "4c", 0.3403, 0.25, 0.9189], ["W", "4c", 0.3092, 0.25, 0.4148], ["O", "4c", 0.456, 0.25, 0.4101], ["O", "8d", 0.2357, 0.5181, 0.0315], ["O", "8d", 0.2403, 0.5228, 0.8001], ["Cl", "4c", 0.0236, 0.25, 0.4153], ["Cl", "4c", 0.4659, 0.25, 0.7122]], "relaxed_in": "r²SCAN", "starting_structure": "a calculated one from the Materials Project"}, "values": {"mean_charges_e": {"Ca": 1.62, "W": 3.04, "O": -1.25, "Cl": -0.83}, "charges_of_unlike_sites_e": {"Ca1": 1.65, "Ca2": 1.61, "Ca3": 1.59, "O1": -1.05, "O2": -1.3, "O3": -1.29}, "mean_basin_volumes_Å3": {"Ca": 12.4, "W": 9.9, "O": 15.4, "Cl": 29.8}}, "ground_state": {"method": "r²SCAN", "program": "our DFT code", "energy_above_hull_meV_per_atom": 0, "magnetic_order": "none"}, "run_times": {"this_property": ["Our DFT code, r²SCAN single point with Bader charges (44 atoms, 60 k-points): 35 s on 16 vCPUs (AMD EPYC)."]}}